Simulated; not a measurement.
{"formula": "HgB2C8N8", "space_group": "P-3m1", "property": "band gap", "method": {"name": "HSE06, without phonons or spin–orbit coupling, but for the values that name the coupling", "program": "dft", "known_error": "In our tests on 19 crystals other than halides to which it gave over 6 eV, HSE06 missed the measured gap, mostly an edge of absorption, by 0.65 eV on average, and was usually too narrow."}, "notes": ["The change that spin–orbit coupling makes to the gap is from HSE06 made self-consistent with it."], "values": {"band_gap_eV": 6.38, "gap_type": "indirect", "valence_top_at": "M", "conduction_bottom_at": "Γ", "least_direct_gap_eV": 6.42, "least_direct_gap_at": "Γ", "band_gap_with_spin_orbit_eV": 6.28, "gap_type_with_spin_orbit": "direct, or nearly so", "least_direct_gap_with_spin_orbit_eV": 6.28}, "structure": {"cell": {"a": 7.804, "c": 5.875}, "sites": [["Hg", "1a", 0, 0, 0], ["B", "2d", "1/3", "2/3", 0.385], ["C", "2d", "1/3", "2/3", 0.6541], ["C", "6i", 0.223, 0.777, 0.2947], ["N", "2d", "1/3", "2/3", 0.8503], ["N", "6i", 0.1421, 0.8579, 0.2343]], "relaxed_in": "r²SCAN+rVV10", "starting_structure": "a calculated one from the Open Quantum Materials Database"}, "ground_state": {"method": "r²SCAN+rVV10", "program": "dft", "energy_above_hull_meV_per_atom": 680, "band_gap_eV": 5.03, "band_gap_with_spin_orbit_eV": 4.91, "magnetic_order": "none"}, "run_times": {"this_property": ["HSE06 single point with band energies, 2 runs (19 atoms): 14 s (18 k-points, bands at 2 k-points) and 20 s (36 k-points, bands at 3 k-points) on 16 vCPUs (AMD EPYC).", "HSE06+SOC single point with band energies (19 atoms, 18 k-points, bands at 2 k-points): 96 s on 16 vCPUs (AMD EPYC).", "Together these used 35 vCPU-minutes."]}}